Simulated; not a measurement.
{"material": "amorphous Lu₀.₇Sn₀.₃O₁.₆₅ on GaN", "family": "amorphous insulators on GaN and silicon carbide", "design": {"channel": "GaN", "host": "Lu", "guest": "Sn", "share": 0.3, "nitrogen": 0}, "what": "one periodic stack of amorphous Lu₀.₇Sn₀.₃O₁.₆₅ and GaN(0001), with two interfaces", "formula": "Ga120Lu28Sn12H18N120O75", "method": "Quenched from the melt with the learned potential PET-MAD, and partly relaxed in r²SCAN with the channel's inner planes held. The barriers use this stack's line-up, HSE06 edges for the channel, and dielectric-dependent PBE0 edges for the vibrating glass. The channel is two mirrored halves, whose backs are capped with hydrogen and face each other across a gap.", "check_against_measurements": {"summary": "Barriers for holes were compared with 18 photoemission values from three groups, mostly of simple oxides on GaN. A change of insulator within one group's values was 0.63 eV off, against 1.03 eV for predicting no change, but among the metal oxides alone it was hardly better than predicting no change. Barriers for electrons failed the same check (1.6 eV off, no better than no change), and oxynitrides, the interface's own dipole and the other properties are unchecked.", "properties": {"barrier for holes": {"bar": "missed, with an error in a change of 0.63 eV, where 0.5 was allowed and predicting no change gives 1.03", "least_change_taken_as_resolved": "0.65 eV"}}, "failed": {"barrier for electrons": "an error in a change of 1.63 eV, against a bar of 0.50 and 1.60 for predicting no change"}}, "known_limit": "Against 12 measured cases on GaN and SiC, ten of this method's conduction edges were within about 0.8 eV, as often high as low. MgO's was about 3 eV too low, and that of an oxide of Al and Ti 1.5 eV too high. So a change in the barrier for electrons between insulators was no better than predicting none.", "caveats": ["By our own rule, a cell is partly crystallised if its cations' strongest Bragg peak is over half a perfect crystal's. Glassy ones have 0.15 to 0.4 of it, and some lie between.", "The hybrid's gaps of these glasses can miss those of real films by about 2 eV either way. Silica's is 9.9 eV against a measured 8.9 (Afanas'ev and Stesmans, 2000), and MgO's barriers on GaN are 2.3 eV for holes and 0.1 for electrons, against a measured 1.2 and 2.8 (Supardan and colleagues, 2019)."], "quench_ps": 13.8, "partly_crystallised": false, "strongest_bragg_peak_of_the_cations": 0.269, "barriers_ev": {"electrons": 0.41, "holes": 0.979}, "r2scan_gap_at_one_k_point_ev": 2.246, "largest_force_left_ev_angstrom": 0.08, "structure_from_learned_potential": {"lattice_angstrom": [[9.567, 5.524, 0.0], [-9.567, 5.524, 0.0], [0.0, 0.0, 44.93]], "sites_fractional": [["Ga", 0.9999, 0.5063, 0.6253], ["Ga", 0.1655, 0.8358, 0.6242], ["Ga", 0.9975, 0.0011, 0.6232], ["Ga", 0.1631, 0.3357, 0.6243], ["Ga", 0.3271, 0.661, 0.6251], ["Ga", 0.326, 0.1677, 0.6243], ["Ga", 0.498, 0.5022, 0.6253], ["Ga", 0.6696, 0.8401, 0.6201], ["Ga", 0.4997, 0.006, 0.6231], ["Ga", 0.6618, 0.333, 0.6239], ["Ga", 0.8342, 0.6696, 0.6228], ["Ga", 0.834, 0.1741, 0.6235], ["N", 0.1657, 0.6688, 0.6099], ["N", 0.3312, 0.0037, 0.6102], ["N", 0.1639, 0.1698, 0.6098], ["N", 0.3322, 0.4994, 0.6102], ["N", 0.4953, 0.8338, 0.6111], ["N", 0.4952, 0.3344, 0.6108], ["N", 0.6656, 0.6676, 0.6097], ["N", 0.8358, 0.0087, 0.6085], ["N", 0.6648, 0.1692, 0.6091], ["N", 0.8299, 0.5001, 0.6105], ["N", 0.9994, 0.8348, 0.6094], ["N", 0.0005, 0.3411, 0.6101], ["Ga", 0.1664, 0.6665, 0.5668], ["Ga", 0.3327, 0.0005, 0.5666], ["Ga", 0.1666, 0.1674, 0.5665], ["Ga", 0.3333, 0.4998, 0.5668], ["Ga", 0.4982, 0.8329, 0.5667], ["Ga", 0.4992, 0.3335, 0.567], ["Ga", 0.6663, 0.6657, 0.5663], ["Ga", 0.8346, 0.002, 0.5657], ["Ga", 0.6667, 0.167, 0.5661], ["Ga", 0.8333, 0.4996, 0.5668], ["Ga", 0.0003, 0.8336, 0.5663], ["Ga", 0.0004, 0.3347, 0.5668], ["N", 0.0, 0.5, 0.5524], ["N", 0.1667, 0.8333, 0.5524], ["N", 0.0, 0.0, 0.5524], ["N", 0.1667, 0.3333, 0.5524], ["N", 0.3333, 0.6667, 0.5524], ["N", 0.3333, 0.1667, 0.5524], ["N", 0.5, 0.5, 0.5524], ["N", 0.6667, 0.8333, 0.5524], ["N", 0.5, 0.0, 0.5524], ["N", 0.6667, 0.3333, 0.5524], ["N", 0.8333, 0.6667, 0.5524], ["N", 0.8333, 0.1667, 0.5524], ["Ga", 0.0, 0.5, 0.5089], ["Ga", 0.1667, 0.8333, 0.5089], ["Ga", 0.0, 0.0, 0.5089], ["Ga", 0.1667, 0.3333, 0.5089], ["Ga", 0.3333, 0.6667, 0.5089], ["Ga", 0.3333, 0.1667, 0.5089], ["Ga", 0.5, 0.5, 0.5089], ["Ga", 0.6667, 0.8333, 0.5089], ["Ga", 0.5, 0.0, 0.5089], ["Ga", 0.6667, 0.3333, 0.5089], ["Ga", 0.8333, 0.6667, 0.5089], ["Ga", 0.8333, 0.1667, 0.5089], ["N", 0.1667, 0.6667, 0.4946], ["N", 0.3333, 1.0, 0.4946], ["N", 0.1667, 0.1667, 0.4946], ["N", 0.3333, 0.5, 0.4946], ["N", 0.5, 0.8333, 0.4946], ["N", 0.5, 0.3333, 0.4946], ["N", 0.6667, 0.6667, 0.4946], ["N", 0.8333, 1.0, 0.4946], ["N", 0.6667, 0.1667, 0.4946], ["N", 0.8333, 0.5, 0.4946], ["N", 0.0, 0.8333, 0.4946], ["N", 1.0, 0.3333, 0.4946], ["Ga", 0.1667, 0.6667, 0.4511], ["Ga", 0.3333, 1.0, 0.4511], ["Ga", 0.1667, 0.1667, 0.4511], ["Ga", 0.3333, 0.5, 0.4511], ["Ga", 0.5, 0.8333, 0.4511], ["Ga", 0.5, 0.3333, 0.4511], ["Ga", 0.6667, 0.6667, 0.4511], ["Ga", 0.8333, 1.0, 0.4511], ["Ga", 0.6667, 0.1667, 0.4511], ["Ga", 0.8333, 0.5, 0.4511], ["Ga", 0.0, 0.8333, 0.4511], ["Ga", 1.0, 0.3333, 0.4511], ["N", 0.0, 0.5, 0.4368], ["N", 0.1667, 0.8333, 0.4368], ["N", 0.0, 0.0, 0.4368], ["N", 0.1667, 0.3333, 0.4368], ["N", 0.3333, 0.6667, 0.4368], ["N", 0.3333, 0.1667, 0.4368], ["N", 0.5, 0.5, 0.4368], ["N", 0.6667, 0.8333, 0.4368], ["N", 0.5, 0.0, 0.4368], ["N", 0.6667, 0.3333, 0.4368], ["N", 0.8333, 0.6667, 0.4368], ["N", 0.8333, 0.1667, 0.4368], ["Ga", 0.0, 0.5, 0.3932], ["Ga", 0.1667, 0.8333, 0.3932], ["Ga", 0.0, 0.0, 0.3932], ["Ga", 0.1667, 0.3333, 0.3932], ["Ga", 0.3333, 0.6667, 0.3932], ["Ga", 0.3333, 0.1667, 0.3932], ["Ga", 0.5, 0.5, 0.3932], ["Ga", 0.6667, 0.8333, 0.3932], ["Ga", 0.5, 0.0, 0.3932], ["Ga", 0.6667, 0.3333, 0.3932], ["Ga", 0.8333, 0.6667, 0.3932], ["Ga", 0.8333, 0.1667, 0.3932], ["N", 0.1667, 0.6667, 0.379], ["N", 0.3333, 1.0, 0.379], ["N", 0.1667, 0.1667, 0.379], ["N", 0.3333, 0.5, 0.379], ["N", 0.5, 0.8333, 0.379], ["N", 0.5, 0.3333, 0.379], ["N", 0.6667, 0.6667, 0.379], ["N", 0.8333, 1.0, 0.379], ["N", 0.6667, 0.1667, 0.379], ["N", 0.8333, 0.5, 0.379], ["N", 0.0, 0.8333, 0.379], ["N", 1.0, 0.3333, 0.379], ["H", 0.3333, 1.0, 0.3563], ["H", 0.1667, 0.1667, 0.3563], ["H", 0.3333, 0.5, 0.3563], ["H", 0.5, 0.8333, 0.3563], ["H", 0.6667, 0.6667, 0.3563], ["H", 0.6667, 0.1667, 0.3563], ["H", 0.8333, 0.5, 0.3563], ["H", 0.0, 0.8333, 0.3563], ["H", 1.0, 0.3333, 0.3563], ["Ga", 0.0018, 0.4987, 0.0079], ["Ga", 0.1761, 0.836, 0.0013], ["Ga", 0.0072, 0.9989, 0.0026], ["Ga", 0.1682, 0.3296, 0.997], ["Ga", 0.3322, 0.6586, 0.996], ["Ga", 0.337, 0.1698, 0.9999], ["Ga", 0.5066, 0.506, 0.9998], ["Ga", 0.6685, 0.8342, 1.0], ["Ga", 0.5058, 0.9999, 0.9986], ["Ga", 0.6676, 0.3309, 0.0007], ["Ga", 0.8364, 0.6677, 0.0013], ["Ga", 0.8344, 0.1656, 0.0009], ["N", 0.1708, 0.6649, 0.014], ["N", 0.3415, 0.0038, 0.0143], ["N", 0.1715, 0.1695, 0.0149], ["N", 0.3337, 0.4961, 0.0128], ["N", 0.4971, 0.8289, 0.0128], ["N", 0.5047, 0.3379, 0.0143], ["N", 0.6719, 0.6703, 0.015], ["N", 0.8367, 0.9998, 0.0144], ["N", 0.6686, 0.1651, 0.0147], ["N", 0.8346, 0.4995, 0.0147], ["N", 0.0056, 0.83, 0.0154], ["N", 0.0027, 0.3318, 0.0144], ["Ga", 0.1697, 0.6684, 0.0584], ["Ga", 0.3354, 0.0016, 0.0576], ["Ga", 0.1682, 0.1681, 0.0579], ["Ga", 0.3331, 0.4994, 0.0567], ["Ga", 0.4991, 0.8326, 0.0568], ["Ga", 0.5001, 0.3341, 0.0576], ["Ga", 0.6667, 0.6671, 0.0581], ["Ga", 0.8333, 0.9993, 0.0579], ["Ga", 0.6662, 0.1658, 0.0579], ["Ga", 0.8318, 0.4999, 0.0589], ["Ga", 0.0008, 0.8329, 0.0584], ["Ga", 0.0009, 0.3311, 0.0585], ["N", 0.0, 0.5, 0.072], ["N", 0.1667, 0.8333, 0.072], ["N", 0.0, 0.0, 0.072], ["N", 0.1667, 0.3333, 0.072], ["N", 0.3333, 0.6667, 0.072], ["N", 0.3333, 0.1667, 0.072], ["N", 0.5, 0.5, 0.072], ["N", 0.6667, 0.8333, 0.072], ["N", 0.5, 0.0, 0.072], ["N", 0.6667, 0.3333, 0.072], ["N", 0.8333, 0.6667, 0.072], ["N", 0.8333, 0.1667, 0.072], ["Ga", 0.0, 0.5, 0.1156], ["Ga", 0.1667, 0.8333, 0.1156], ["Ga", 0.0, 0.0, 0.1156], ["Ga", 0.1667, 0.3333, 0.1156], ["Ga", 0.3333, 0.6667, 0.1156], ["Ga", 0.3333, 0.1667, 0.1156], ["Ga", 0.5, 0.5, 0.1156], ["Ga", 0.6667, 0.8333, 0.1156], ["Ga", 0.5, 0.0, 0.1156], ["Ga", 0.6667, 0.3333, 0.1156], ["Ga", 0.8333, 0.6667, 0.1156], ["Ga", 0.8333, 0.1667, 0.1156], ["N", 0.1667, 0.6667, 0.1299], ["N", 0.3333, 1.0, 0.1299], ["N", 0.1667, 0.1667, 0.1299], ["N", 0.3333, 0.5, 0.1299], ["N", 0.5, 0.8333, 0.1299], ["N", 0.5, 0.3333, 0.1299], ["N", 0.6667, 0.6667, 0.1299], ["N", 0.8333, 1.0, 0.1299], ["N", 0.6667, 0.1667, 0.1299], ["N", 0.8333, 0.5, 0.1299], ["N", 0.0, 0.8333, 0.1299], ["N", 1.0, 0.3333, 0.1299], ["Ga", 0.1667, 0.6667, 0.1734], ["Ga", 0.3333, 1.0, 0.1734], ["Ga", 0.1667, 0.1667, 0.1734], ["Ga", 0.3333, 0.5, 0.1734], ["Ga", 0.5, 0.8333, 0.1734], ["Ga", 0.5, 0.3333, 0.1734], ["Ga", 0.6667, 0.6667, 0.1734], ["Ga", 0.8333, 1.0, 0.1734], ["Ga", 0.6667, 0.1667, 0.1734], ["Ga", 0.8333, 0.5, 0.1734], ["Ga", 0.0, 0.8333, 0.1734], ["Ga", 1.0, 0.3333, 0.1734], ["N", 0.0, 0.5, 0.1877], ["N", 0.1667, 0.8333, 0.1877], ["N", 0.0, 0.0, 0.1877], ["N", 0.1667, 0.3333, 0.1877], ["N", 0.3333, 0.6667, 0.1877], ["N", 0.3333, 0.1667, 0.1877], ["N", 0.5, 0.5, 0.1877], ["N", 0.6667, 0.8333, 0.1877], ["N", 0.5, 0.0, 0.1877], ["N", 0.6667, 0.3333, 0.1877], ["N", 0.8333, 0.6667, 0.1877], ["N", 0.8333, 0.1667, 0.1877], ["Ga", 0.0, 0.5, 0.2312], ["Ga", 0.1667, 0.8333, 0.2312], ["Ga", 0.0, 0.0, 0.2312], ["Ga", 0.1667, 0.3333, 0.2312], ["Ga", 0.3333, 0.6667, 0.2312], ["Ga", 0.3333, 0.1667, 0.2312], ["Ga", 0.5, 0.5, 0.2312], ["Ga", 0.6667, 0.8333, 0.2312], ["Ga", 0.5, 0.0, 0.2312], ["Ga", 0.6667, 0.3333, 0.2312], ["Ga", 0.8333, 0.6667, 0.2312], ["Ga", 0.8333, 0.1667, 0.2312], ["N", 0.1667, 0.6667, 0.2455], ["N", 0.3333, 1.0, 0.2455], ["N", 0.1667, 0.1667, 0.2455], ["N", 0.3333, 0.5, 0.2455], ["N", 0.5, 0.8333, 0.2455], ["N", 0.5, 0.3333, 0.2455], ["N", 0.6667, 0.6667, 0.2455], ["N", 0.8333, 1.0, 0.2455], ["N", 0.6667, 0.1667, 0.2455], ["N", 0.8333, 0.5, 0.2455], ["N", 0.0, 0.8333, 0.2455], ["N", 1.0, 0.3333, 0.2455], ["H", 0.3333, 1.0, 0.2682], ["H", 0.1667, 0.1667, 0.2682], ["H", 0.3333, 0.5, 0.2682], ["H", 0.5, 0.8333, 0.2682], ["H", 0.6667, 0.6667, 0.2682], ["H", 0.6667, 0.1667, 0.2682], ["H", 0.8333, 0.5, 0.2682], ["H", 0.0, 0.8333, 0.2682], ["H", 1.0, 0.3333, 0.2682], ["Lu", 0.5599, 0.7599, 0.7484], ["Sn", 0.1195, 0.1572, 0.6883], ["Sn", 0.4804, 0.473, 0.8115], ["O", 0.8376, 0.6795, 0.6653], ["Lu", 0.0292, 0.8313, 0.9376], ["O", 0.8276, 0.1931, 0.6636], ["Sn", 0.2056, 0.8694, 0.7437], ["Lu", 0.8362, 0.532, 0.8816], ["Lu", 0.8952, 0.2052, 0.7532], ["O", 0.3961, 0.1399, 0.8546], ["O", 0.846, 0.6753, 0.9598], ["O", 0.3624, 0.6272, 0.8951], ["O", 0.1513, 0.3267, 0.6655], ["O", 0.8728, 0.4362, 0.8452], ["O", 0.3353, 0.6009, 0.7378], ["O", 0.336, 0.3961, 0.8466], ["Sn", 0.4753, 0.171, 0.6873], ["O", 0.8328, 0.359, 0.9065], ["O", 0.8831, 0.8776, 0.9137], ["O", 0.5273, 0.0075, 0.9565], ["O", 0.1482, 0.7179, 0.7733], ["O", 0.5106, 0.5235, 0.6666], ["O", 0.3121, 0.1666, 0.6672], ["O", 0.7665, 0.2889, 0.7723], ["Sn", 0.3143, 0.0399, 0.8161], ["O", 0.451, 0.8143, 0.7789], ["Lu", 0.9004, 0.2769, 0.8698], ["O", 0.3819, 0.8884, 0.9019], ["Lu", 0.2724, 0.7167, 0.8657], ["O", 0.7011, 0.1567, 0.8412], ["O", 0.1335, 0.3081, 0.957], ["O", 0.994, 0.3841, 0.7234], ["O", 0.0298, 0.9959, 0.9627], ["Lu", 0.2613, 0.2452, 0.7665], ["Lu", 0.7034, 0.3304, 0.8163], ["O", 0.1808, 0.0013, 0.9036], ["Lu", 0.5139, 0.3556, 0.9343], ["O", 0.6194, 0.7573, 0.9013], ["Lu", 0.3643, 0.821, 0.6888], ["O", 0.8564, 0.5427, 0.7196], ["O", 0.7402, 0.073, 0.8991], ["Lu", 0.9063, 0.9184, 0.7481], ["O", 0.7404, 0.9647, 0.7606], ["Lu", 0.1604, 0.4161, 0.8286], ["O", 0.1688, 0.7035, 0.715], ["O", 0.0375, 0.706, 0.8971], ["O", 0.8616, 0.7309, 0.8582], ["Lu", 0.8235, 0.351, 0.6929], ["O", 0.3601, 0.3678, 0.9052], ["O", 0.4787, 0.8773, 0.8491], ["Lu", 0.7848, 0.9162, 0.8759], ["Lu", 0.3493, 0.015, 0.9337], ["Lu", 0.6628, 0.5024, 0.7488], ["O", 0.9843, 0.2141, 0.8311], ["Lu", 0.9713, 0.1125, 0.9361], ["O", 0.835, 0.1672, 0.9596], ["Lu", 0.9568, 0.5185, 0.7614], ["O", 0.3094, 0.4406, 0.7886], ["O", 0.3038, 0.6348, 0.6658], ["O", 0.4967, 0.018, 0.665], ["O", 0.3179, 0.6354, 0.9555], ["O", 0.719, 0.7113, 0.7244], ["Lu", 0.5508, 0.1521, 0.7544], ["O", 0.6651, 0.5398, 0.9057], ["Lu", 0.7366, 0.0206, 0.6927], ["Lu", 0.1981, 0.4803, 0.7022], ["O", 0.2, 0.8459, 0.9608], ["Lu", 0.5011, 0.5585, 0.8772], ["O", 0.2651, 0.6344, 0.823], ["Sn", 0.2709, 0.6233, 0.7792], ["O", 0.493, 0.3342, 0.78], ["O", 0.9345, 0.0793, 0.7144], ["O", 0.275, 0.0395, 0.7696], ["Sn", 0.7051, 0.7006, 0.9356], ["O", 0.075, 0.4398, 0.7826], ["O", 0.5413, 0.5333, 0.9591], ["O", 0.6631, 0.8315, 0.9588], ["O", 0.3868, 0.9985, 0.7198], ["O", 0.5372, 0.1863, 0.9112], ["O", 0.2078, 0.1463, 0.8149], ["O", 0.0306, 0.1297, 0.7713], ["O", 0.5509, 0.8282, 0.705], ["Sn", 0.0612, 0.8625, 0.8704], ["O", 0.6439, 0.3186, 0.6651], ["Sn", 0.9878, 0.0482, 0.8146], ["O", 0.2276, 0.2855, 0.721], ["Lu", 0.2388, 0.2018, 0.8732], ["O", 0.5427, 0.2963, 0.7231], ["O", 0.1721, 0.8278, 0.6649], ["Lu", 0.7724, 0.6973, 0.815], ["O", 0.78, 0.9247, 0.8271], ["O", 0.6053, 0.6225, 0.7773], ["O", 0.5679, 0.6587, 0.8345], ["O", 0.3595, 0.1839, 0.9596], ["O", 0.0412, 0.8583, 0.7222], ["Lu", 0.4736, 0.7951, 0.929], ["Lu", 0.2086, 0.4389, 0.9168], ["O", 0.0235, 0.0151, 0.8585], ["Sn", 0.0045, 0.6951, 0.6902], ["O", 0.7022, 0.158, 0.7203], ["Lu", 0.6034, 0.9498, 0.8125], ["O", 0.7111, 0.8599, 0.66], ["O", 0.5046, 0.0858, 0.8005], ["O", 0.9874, 0.5214, 0.6666], ["O", 0.0645, 0.227, 0.8972], ["O", 0.1922, 0.8608, 0.8396], ["O", 0.1161, 0.469, 0.8725], ["O", 0.9468, 0.8702, 0.7918], ["Lu", 0.5313, 0.0636, 0.8721], ["O", 0.6295, 0.4602, 0.8364], ["Sn", 0.6701, 0.691, 0.6818], ["Sn", 0.7057, 0.1984, 0.9337], ["O", 0.6768, 0.3317, 0.9601], ["O", 0.805, 0.5474, 0.7845], ["O", 0.0088, 0.996, 0.6635]]}, "structure_after_r2scan": {"lattice_angstrom": [[9.567, 5.524, 0.0], [-9.567, 5.524, 0.0], [0.0, 0.0, 44.93]], "sites_fractional": [["Ga", 0.9991, 0.5059, 0.6246], ["Ga", 0.1649, 0.8346, 0.6246], ["Ga", 0.9984, 0.9989, 0.6238], ["Ga", 0.1628, 0.3333, 0.6242], ["Ga", 0.3251, 0.6575, 0.6251], ["Ga", 0.3274, 0.1663, 0.6259], ["Ga", 0.4977, 0.5015, 0.6254], ["Ga", 0.6714, 0.8417, 0.6209], ["Ga", 0.4981, 0.0024, 0.6234], ["Ga", 0.6603, 0.3319, 0.6239], ["Ga", 0.8315, 0.6682, 0.6238], ["Ga", 0.8334, 0.1715, 0.6242], ["N", 0.1657, 0.6683, 0.6097], ["N", 0.3307, 0.0026, 0.6105], ["N", 0.1654, 0.168, 0.6101], ["N", 0.3312, 0.4972, 0.6101], ["N", 0.4953, 0.8313, 0.6113], ["N", 0.4942, 0.3333, 0.6109], ["N", 0.6652, 0.6683, 0.6099], ["N", 0.838, 0.0087, 0.6086], ["N", 0.6642, 0.1673, 0.6095], ["N", 0.8282, 0.4995, 0.6104], ["N", 0.998, 0.8318, 0.6096], ["N", 0.9995, 0.3393, 0.6103], ["Ga", 0.1665, 0.6668, 0.5668], ["Ga", 0.3325, 0.0006, 0.567], ["Ga", 0.1671, 0.1672, 0.5669], ["Ga", 0.3331, 0.4995, 0.5669], ["Ga", 0.4983, 0.8326, 0.567], ["Ga", 0.4987, 0.3331, 0.5672], ["Ga", 0.6665, 0.666, 0.5665], ["Ga", 0.8351, 0.0022, 0.566], ["Ga", 0.6667, 0.1668, 0.5665], ["Ga", 0.8328, 0.4999, 0.5669], ["Ga", 1.0, 0.8331, 0.5666], ["Ga", 0.0001, 0.3344, 0.567], ["N", 0.0, 0.5, 0.5524], ["N", 0.1667, 0.8333, 0.5524], ["N", 0.0, 0.0, 0.5524], ["N", 0.1667, 0.3333, 0.5524], ["N", 0.3333, 0.6667, 0.5524], ["N", 0.3333, 0.1667, 0.5524], ["N", 0.5, 0.5, 0.5524], ["N", 0.6667, 0.8333, 0.5524], ["N", 0.5, 0.0, 0.5524], ["N", 0.6667, 0.3333, 0.5524], ["N", 0.8333, 0.6667, 0.5524], ["N", 0.8333, 0.1667, 0.5524], ["Ga", 0.0, 0.5, 0.5089], ["Ga", 0.1667, 0.8333, 0.5089], ["Ga", 0.0, 0.0, 0.5089], ["Ga", 0.1667, 0.3333, 0.5089], ["Ga", 0.3333, 0.6667, 0.5089], ["Ga", 0.3333, 0.1667, 0.5089], ["Ga", 0.5, 0.5, 0.5089], ["Ga", 0.6667, 0.8333, 0.5089], ["Ga", 0.5, 0.0, 0.5089], ["Ga", 0.6667, 0.3333, 0.5089], ["Ga", 0.8333, 0.6667, 0.5089], ["Ga", 0.8333, 0.1667, 0.5089], ["N", 0.1667, 0.6667, 0.4946], ["N", 0.3333, 1.0, 0.4946], ["N", 0.1667, 0.1667, 0.4946], ["N", 0.3333, 0.5, 0.4946], ["N", 0.5, 0.8333, 0.4946], ["N", 0.5, 0.3333, 0.4946], ["N", 0.6667, 0.6667, 0.4946], ["N", 0.8333, 1.0, 0.4946], ["N", 0.6667, 0.1667, 0.4946], ["N", 0.8333, 0.5, 0.4946], ["N", 0.0, 0.8333, 0.4946], ["N", 1.0, 0.3333, 0.4946], ["Ga", 0.1667, 0.6667, 0.4511], ["Ga", 0.3333, 1.0, 0.4511], ["Ga", 0.1667, 0.1667, 0.4511], ["Ga", 0.3333, 0.5, 0.4511], ["Ga", 0.5, 0.8333, 0.4511], ["Ga", 0.5, 0.3333, 0.4511], ["Ga", 0.6667, 0.6667, 0.4511], ["Ga", 0.8333, 1.0, 0.4511], ["Ga", 0.6667, 0.1667, 0.4511], ["Ga", 0.8333, 0.5, 0.4511], ["Ga", 0.0, 0.8333, 0.4511], ["Ga", 1.0, 0.3333, 0.4511], ["N", 0.0, 0.5, 0.4368], ["N", 0.1667, 0.8333, 0.4368], ["N", 0.0, 0.0, 0.4368], ["N", 0.1667, 0.3333, 0.4368], ["N", 0.3333, 0.6667, 0.4368], ["N", 0.3333, 0.1667, 0.4368], ["N", 0.5, 0.5, 0.4368], ["N", 0.6667, 0.8333, 0.4368], ["N", 0.5, 0.0, 0.4368], ["N", 0.6667, 0.3333, 0.4368], ["N", 0.8333, 0.6667, 0.4368], ["N", 0.8333, 0.1667, 0.4368], ["Ga", 0.0, 0.5, 0.3932], ["Ga", 0.1667, 0.8333, 0.3932], ["Ga", 0.0, 0.0, 0.3932], ["Ga", 0.1667, 0.3333, 0.3932], ["Ga", 0.3333, 0.6667, 0.3932], ["Ga", 0.3333, 0.1667, 0.3932], ["Ga", 0.5, 0.5, 0.3932], ["Ga", 0.6667, 0.8333, 0.3932], ["Ga", 0.5, 0.0, 0.3932], ["Ga", 0.6667, 0.3333, 0.3932], ["Ga", 0.8333, 0.6667, 0.3932], ["Ga", 0.8333, 0.1667, 0.3932], ["N", 0.1667, 0.6667, 0.379], ["N", 0.3333, 1.0, 0.379], ["N", 0.1667, 0.1667, 0.379], ["N", 0.3333, 0.5, 0.379], ["N", 0.5, 0.8333, 0.379], ["N", 0.5, 0.3333, 0.379], ["N", 0.6667, 0.6667, 0.379], ["N", 0.8333, 1.0, 0.379], ["N", 0.6667, 0.1667, 0.379], ["N", 0.8333, 0.5, 0.379], ["N", 0.0, 0.8333, 0.379], ["N", 1.0, 0.3333, 0.379], ["H", 0.3333, 1.0, 0.3563], ["H", 0.1667, 0.1667, 0.3563], ["H", 0.3333, 0.5, 0.3563], ["H", 0.5, 0.8333, 0.3563], ["H", 0.6667, 0.6667, 0.3563], ["H", 0.6667, 0.1667, 0.3563], ["H", 0.8333, 0.5, 0.3563], ["H", 0.0, 0.8333, 0.3563], ["H", 1.0, 0.3333, 0.3563], ["Ga", 0.0016, 0.4991, 0.0075], ["Ga", 0.1734, 0.8348, 0.0015], ["Ga", 0.0063, 0.9977, 0.0018], ["Ga", 0.1655, 0.3278, 0.9965], ["Ga", 0.3315, 0.6584, 0.9968], ["Ga", 0.3359, 0.1683, 0.0], ["Ga", 0.5047, 0.5042, 0.9998], ["Ga", 0.6678, 0.8334, 0.9997], ["Ga", 0.5044, 0.9985, 0.9986], ["Ga", 0.6666, 0.3298, 0.0004], ["Ga", 0.8347, 0.6668, 0.0015], ["Ga", 0.8331, 0.1654, 0.001], ["N", 0.1702, 0.665, 0.0145], ["N", 0.3402, 0.0023, 0.0144], ["N", 0.17, 0.1679, 0.0146], ["N", 0.332, 0.4941, 0.0129], ["N", 0.4976, 0.8288, 0.0132], ["N", 0.5039, 0.3367, 0.0143], ["N", 0.6702, 0.6691, 0.015], ["N", 0.8363, 0.9995, 0.0141], ["N", 0.6672, 0.1642, 0.0148], ["N", 0.8337, 0.4986, 0.0146], ["N", 0.0037, 0.8293, 0.0155], ["N", 0.0016, 0.3318, 0.0144], ["Ga", 0.1695, 0.6683, 0.0583], ["Ga", 0.3354, 0.0014, 0.0575], ["Ga", 0.1678, 0.1678, 0.0575], ["Ga", 0.3328, 0.4988, 0.0565], ["Ga", 0.4993, 0.8327, 0.0568], ["Ga", 0.5, 0.334, 0.0575], ["Ga", 0.6664, 0.6671, 0.0579], ["Ga", 0.8333, 0.9992, 0.0576], ["Ga", 0.6659, 0.1657, 0.0578], ["Ga", 0.8317, 0.4997, 0.0586], ["Ga", 0.0005, 0.833, 0.0583], ["Ga", 0.0008, 0.3313, 0.0583], ["N", 0.0, 0.5, 0.072], ["N", 0.1667, 0.8333, 0.072], ["N", 0.0, 0.0, 0.072], ["N", 0.1667, 0.3333, 0.072], ["N", 0.3333, 0.6667, 0.072], ["N", 0.3333, 0.1667, 0.072], ["N", 0.5, 0.5, 0.072], ["N", 0.6667, 0.8333, 0.072], ["N", 0.5, 0.0, 0.072], ["N", 0.6667, 0.3333, 0.072], ["N", 0.8333, 0.6667, 0.072], ["N", 0.8333, 0.1667, 0.072], ["Ga", 0.0, 0.5, 0.1156], ["Ga", 0.1667, 0.8333, 0.1156], ["Ga", 0.0, 0.0, 0.1156], ["Ga", 0.1667, 0.3333, 0.1156], ["Ga", 0.3333, 0.6667, 0.1156], ["Ga", 0.3333, 0.1667, 0.1156], ["Ga", 0.5, 0.5, 0.1156], ["Ga", 0.6667, 0.8333, 0.1156], ["Ga", 0.5, 0.0, 0.1156], ["Ga", 0.6667, 0.3333, 0.1156], ["Ga", 0.8333, 0.6667, 0.1156], ["Ga", 0.8333, 0.1667, 0.1156], ["N", 0.1667, 0.6667, 0.1299], ["N", 0.3333, 1.0, 0.1299], ["N", 0.1667, 0.1667, 0.1299], ["N", 0.3333, 0.5, 0.1299], ["N", 0.5, 0.8333, 0.1299], ["N", 0.5, 0.3333, 0.1299], ["N", 0.6667, 0.6667, 0.1299], ["N", 0.8333, 1.0, 0.1299], ["N", 0.6667, 0.1667, 0.1299], ["N", 0.8333, 0.5, 0.1299], ["N", 0.0, 0.8333, 0.1299], ["N", 1.0, 0.3333, 0.1299], ["Ga", 0.1667, 0.6667, 0.1734], ["Ga", 0.3333, 1.0, 0.1734], ["Ga", 0.1667, 0.1667, 0.1734], ["Ga", 0.3333, 0.5, 0.1734], ["Ga", 0.5, 0.8333, 0.1734], ["Ga", 0.5, 0.3333, 0.1734], ["Ga", 0.6667, 0.6667, 0.1734], ["Ga", 0.8333, 1.0, 0.1734], ["Ga", 0.6667, 0.1667, 0.1734], ["Ga", 0.8333, 0.5, 0.1734], ["Ga", 0.0, 0.8333, 0.1734], ["Ga", 1.0, 0.3333, 0.1734], ["N", 0.0, 0.5, 0.1877], ["N", 0.1667, 0.8333, 0.1877], ["N", 0.0, 0.0, 0.1877], ["N", 0.1667, 0.3333, 0.1877], ["N", 0.3333, 0.6667, 0.1877], ["N", 0.3333, 0.1667, 0.1877], ["N", 0.5, 0.5, 0.1877], ["N", 0.6667, 0.8333, 0.1877], ["N", 0.5, 0.0, 0.1877], ["N", 0.6667, 0.3333, 0.1877], ["N", 0.8333, 0.6667, 0.1877], ["N", 0.8333, 0.1667, 0.1877], ["Ga", 0.0, 0.5, 0.2312], ["Ga", 0.1667, 0.8333, 0.2312], ["Ga", 0.0, 0.0, 0.2312], ["Ga", 0.1667, 0.3333, 0.2312], ["Ga", 0.3333, 0.6667, 0.2312], ["Ga", 0.3333, 0.1667, 0.2312], ["Ga", 0.5, 0.5, 0.2312], ["Ga", 0.6667, 0.8333, 0.2312], ["Ga", 0.5, 0.0, 0.2312], ["Ga", 0.6667, 0.3333, 0.2312], ["Ga", 0.8333, 0.6667, 0.2312], ["Ga", 0.8333, 0.1667, 0.2312], ["N", 0.1667, 0.6667, 0.2455], ["N", 0.3333, 1.0, 0.2455], ["N", 0.1667, 0.1667, 0.2455], ["N", 0.3333, 0.5, 0.2455], ["N", 0.5, 0.8333, 0.2455], ["N", 0.5, 0.3333, 0.2455], ["N", 0.6667, 0.6667, 0.2455], ["N", 0.8333, 1.0, 0.2455], ["N", 0.6667, 0.1667, 0.2455], ["N", 0.8333, 0.5, 0.2455], ["N", 0.0, 0.8333, 0.2455], ["N", 1.0, 0.3333, 0.2455], ["H", 0.3333, 1.0, 0.2682], ["H", 0.1667, 0.1667, 0.2682], ["H", 0.3333, 0.5, 0.2682], ["H", 0.5, 0.8333, 0.2682], ["H", 0.6667, 0.6667, 0.2682], ["H", 0.6667, 0.1667, 0.2682], ["H", 0.8333, 0.5, 0.2682], ["H", 0.0, 0.8333, 0.2682], ["H", 1.0, 0.3333, 0.2682], ["Lu", 0.5531, 0.7465, 0.7482], ["Sn", 0.1225, 0.1519, 0.6881], ["Sn", 0.4738, 0.4568, 0.812], ["O", 0.8289, 0.6779, 0.6661], ["Lu", 0.021, 0.8183, 0.9363], ["O", 0.8259, 0.1833, 0.6646], ["Sn", 0.1968, 0.856, 0.744], ["Lu", 0.8224, 0.5176, 0.8793], ["Lu", 0.9116, 0.2111, 0.7555], ["O", 0.3859, 0.1256, 0.8548], ["O", 0.8401, 0.669, 0.9601], ["O", 0.3531, 0.6134, 0.8961], ["O", 0.1494, 0.3192, 0.6653], ["O", 0.8662, 0.4196, 0.8443], ["O", 0.3277, 0.5958, 0.7376], ["O", 0.3283, 0.3812, 0.8467], ["Sn", 0.4858, 0.1639, 0.6891], ["O", 0.8247, 0.3484, 0.9059], ["O", 0.8741, 0.8654, 0.913], ["O", 0.521, 0.0006, 0.9567], ["O", 0.142, 0.7068, 0.774], ["O", 0.5092, 0.5244, 0.6663], ["O", 0.3199, 0.1626, 0.6687], ["O", 0.7571, 0.2704, 0.7706], ["Sn", 0.3064, 0.0285, 0.8159], ["O", 0.447, 0.7973, 0.7802], ["Lu", 0.8917, 0.2628, 0.8694], ["O", 0.3703, 0.8752, 0.9023], ["Lu", 0.2604, 0.6982, 0.8661], ["O", 0.6903, 0.1406, 0.842], ["O", 0.1218, 0.2975, 0.957], ["O", 0.9835, 0.3721, 0.7226], ["O", 0.0206, 0.9847, 0.9621], ["Lu", 0.2625, 0.2349, 0.7652], ["Lu", 0.6971, 0.3162, 0.8154], ["O", 0.1726, 0.9869, 0.903], ["Lu", 0.5073, 0.3462, 0.9338], ["O", 0.6112, 0.7454, 0.9012], ["Lu", 0.3533, 0.8088, 0.6888], ["O", 0.8455, 0.5314, 0.7191], ["O", 0.7384, 0.0618, 0.9006], ["Lu", 0.9004, 0.9118, 0.7456], ["O", 0.732, 0.9651, 0.7523], ["Lu", 0.153, 0.3987, 0.8277], ["O", 0.1518, 0.6869, 0.7153], ["O", 0.0282, 0.6903, 0.8959], ["O", 0.8559, 0.7166, 0.8567], ["Lu", 0.8235, 0.3475, 0.6908], ["O", 0.3504, 0.3521, 0.905], ["O", 0.4729, 0.8592, 0.8508], ["Lu", 0.7737, 0.9027, 0.875], ["Lu", 0.3411, 0.0054, 0.9338], ["Lu", 0.6542, 0.4908, 0.7474], ["O", 0.9727, 0.198, 0.83], ["Lu", 0.9535, 0.0958, 0.9354], ["O", 0.8283, 0.1624, 0.96], ["Lu", 0.9516, 0.5121, 0.7597], ["O", 0.303, 0.4258, 0.7885], ["O", 0.294, 0.6238, 0.6654], ["O", 0.4884, 0.0029, 0.6651], ["O", 0.3149, 0.6332, 0.9569], ["O", 0.7153, 0.7026, 0.7248], ["Lu", 0.5341, 0.1418, 0.7552], ["O", 0.6577, 0.5296, 0.9056], ["Lu", 0.7262, 0.0152, 0.6958], ["Lu", 0.1909, 0.4696, 0.702], ["O", 0.1908, 0.8399, 0.9612], ["Lu", 0.4917, 0.5453, 0.8773], ["O", 0.2506, 0.6169, 0.8229], ["Sn", 0.2633, 0.6101, 0.7793], ["O", 0.4882, 0.3157, 0.7826], ["O", 0.9367, 0.0783, 0.7132], ["O", 0.2694, 0.0285, 0.7695], ["Sn", 0.6987, 0.6914, 0.9353], ["O", 0.0641, 0.422, 0.7811], ["O", 0.5368, 0.5249, 0.9591], ["O", 0.6602, 0.825, 0.9587], ["O", 0.3786, 0.9755, 0.7218], ["O", 0.5297, 0.1759, 0.9111], ["O", 0.1992, 0.1326, 0.8153], ["O", 0.03, 0.1179, 0.7711], ["O", 0.5448, 0.8005, 0.7025], ["Sn", 0.0538, 0.8478, 0.8693], ["O", 0.6415, 0.3171, 0.665], ["Sn", 0.9807, 0.0331, 0.814], ["O", 0.2192, 0.2839, 0.7215], ["Lu", 0.2272, 0.1844, 0.8729], ["O", 0.5051, 0.2818, 0.7256], ["O", 0.1688, 0.8189, 0.6653], ["Lu", 0.7641, 0.6842, 0.8135], ["O", 0.771, 0.9091, 0.8255], ["O", 0.5938, 0.6061, 0.7768], ["O", 0.5609, 0.6432, 0.8347], ["O", 0.3552, 0.177, 0.9598], ["O", 0.0366, 0.8513, 0.7219], ["Lu", 0.4669, 0.7854, 0.929], ["Lu", 0.1972, 0.4204, 0.9159], ["O", 0.0121, 0.9986, 0.858], ["Sn", 0.9952, 0.6902, 0.6896], ["O", 0.6545, 0.154, 0.7134], ["Lu", 0.5914, 0.9344, 0.8138], ["O", 0.7213, 0.8709, 0.6605], ["O", 0.4943, 0.0668, 0.801], ["O", 0.9812, 0.5192, 0.6655], ["O", 0.0543, 0.2096, 0.897], ["O", 0.1877, 0.8482, 0.8393], ["O", 0.1093, 0.4516, 0.872], ["O", 0.9342, 0.857, 0.7897], ["Lu", 0.5179, 0.0493, 0.8723], ["O", 0.6278, 0.4478, 0.8371], ["Sn", 0.6586, 0.696, 0.6825], ["Sn", 0.6993, 0.1901, 0.9335], ["O", 0.6712, 0.3243, 0.96], ["O", 0.7964, 0.5323, 0.7834], ["O", 0.0226, 0.9889, 0.6634]]}, "definitions": "The barrier for holes is the channel's valence edge less the insulator's, and that for electrons is the insulator's conduction edge less the channel's. By our own rule, the glass's valence edge passes over one filled level for every 20 anions, which in oxides usually puts it 0.2 to 0.7 eV under the highest, and with nitrogen can put it further. Its conduction edge passes over up to as many empty levels that are spread over fewer than ten atoms.", "run_times": ["r²SCAN and HSE06 on the channel's crystal (4 atoms): 11 s on 16 vCPUs (Intel Xeon).", "melt, quench and vibrations of the glass with PET-MAD, 6 runs (106 atoms): 995 to 1,423 s each on 4 vCPUs (Intel Xeon).", "r²SCAN relaxation of the glass in the DFT code, 6 runs (106 atoms): 436 to 1,672 s each on 16 vCPUs (AMD EPYC, Intel Xeon).", "levels of the glass in the DFT code, once with HSE06 and twice with dielectric-dependent PBE0, 6 runs (106 atoms): 531 to 968 s each on 16 vCPUs (AMD EPYC, Intel Xeon).", "melt and quench of the insulator on the channel with PET-MAD, 10 runs (283 atoms): 881 to 1,497 s each on 16 vCPUs (AMD EPYC).", "r²SCAN relaxation of the stack in the DFT code, 10 runs (373 atoms): 369 to 1,228 s each on 16 vCPUs (AMD EPYC, Intel Xeon)."]}